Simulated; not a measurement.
{"formula": "C10H26O6P2Sn", "space_group": "P-1", "property": "Seebeck coefficient against doping and temperature", "of": {"carriers": "electrons"}, "method": {"name": "Boltzmann equation at a constant relaxation time, on r²SCAN's bands with spin–orbit coupling and without rVV10", "program": "The DFT code and BoltzTraP2 26.3.1", "known_error": "In our only tests with gaps over 1 eV in r²SCAN, on three oxides and TiCoSb, whose gaps reach 2.2 eV, it fell short of all 14 measured coefficients, typically by a third. Our checks add no k-points between the lines that a note describes, so a value can occasionally be off by several times what they show, above all where many bands cross near an edge, as in a supercell."}, "notes": ["Each mass is that of one parabolic band with as many electrons and the same conductivity or Seebeck coefficient.", "The values without an axis are for grains of all orientations side by side. In so low a symmetry the axes are the conductivity's principal ones, which are found anew at each doping and temperature.", "While one sign of carrier conducts, the coefficient depends on how the relaxation time changes with energy, and not on its length. The second set of values has scattering in proportion to the density of states, which in doped crystals missed measurements by more, nearly always falling short, and sometimes had the wrong sign.", "The highest power factor is sought among the dopings of 10¹⁷ to 10²¹ per cm³ that give the coefficient the carriers' own sign, and leave the Fermi level within 0.5 eV of the gap.", "Doping only moves the Fermi level in the static crystal's bands, which is crude at 10²¹ per cm³. Phonon drag and polarons are left out, and whether the crystal can be so doped or so heated isn't calculated.", "The remaining notes are on the crystal's structure and ground state.", "The gap in r²SCAN+rVV10 is typically 20 to 30% too narrow, by our tests."], "values": {"net_doping_per_cm3": [1e+18, 1e+19, 1e+20, 1e+21], "seebeck_coefficient_microvolt_per_K": {"300 K": [-663, -465, -272, -96], "600 K": [-722, -524, -326, -124], "900 K": [-745, -546, -347, -144]}, "seebeck_coefficient_with_scattering_by_density_of_states_microvolt_per_K": {"300 K": [-568, -371, -185, -66], "600 K": [-687, -489, -294, -124], "900 K": [-747, -549, -352, -170]}, "seebeck_coefficient_by_axis_microvolt_per_K": {"best conducting": {"300 K": [-672, -474, -281, -99], "600 K": [-723, -524, -326, -119], "900 K": [-737, -539, -340, -131]}, "second": {"300 K": [-626, -428, -238, -111], "600 K": [-739, -540, -343, -145], "900 K": [-772, -573, -375, -176]}, "third": {"300 K": [-671, -473, -278, -60], "600 K": [-700, -502, -304, -112], "900 K": [-740, -541, -343, -150]}}, "conductivity_over_relaxation_time_1e18_per_ohm_m_s": {"300 K": [0.011, 0.11, 1.1, 8.2], "600 K": [0.0074, 0.073, 0.72, 5.9], "900 K": [0.0056, 0.056, 0.55, 4.7]}, "conductivity_over_relaxation_time_by_axis_1e18_per_ohm_m_s": {"best conducting": {"300 K": [0.021, 0.21, 2.0, 17], "600 K": [0.015, 0.15, 1.4, 12], "900 K": [0.011, 0.11, 1.1, 9.0]}, "second": {"300 K": [0.0067, 0.066, 0.61, 4.5], "600 K": [0.0042, 0.042, 0.41, 3.6], "900 K": [0.0035, 0.035, 0.35, 3.1]}, "third": {"300 K": [0.0055, 0.054, 0.53, 3.2], "600 K": [0.0033, 0.033, 0.32, 2.3], "900 K": [0.0023, 0.023, 0.23, 1.8]}}, "fermi_level_above_the_conduction_band_bottom_eV": {"300 K": [-0.13, -0.07, -0.01, 0.08], "600 K": [-0.33, -0.21, -0.09, 0.05], "900 K": [-0.54, -0.36, -0.18, 0.02]}, "conductivity_mass_in_electron_masses": {"300 K": [2.6, 2.6, 2.7, 3.4], "600 K": [3.8, 3.8, 3.9, 4.7], "900 K": [5.1, 5.1, 5.1, 6.1]}, "seebeck_mass_in_electron_masses": {"300 K": [3.7, 3.7, 3.8, 3.4], "600 K": [2.9, 2.9, 2.9, 2.3], "900 K": [2.3, 2.3, 2.3, 1.9]}, "highest_power_factor_over_relaxation_time_1e10_W_per_m_K2_s": {"300 K": 10, "600 K": 11, "900 K": 11}, "doping_at_that_power_factor_per_cm3": {"300 K": 4e+20, "600 K": 5e+20, "900 K": 5e+20}, "seebeck_coefficient_at_that_power_factor_microvolt_per_K": {"300 K": -168, "600 K": -193, "900 K": -199}, "gap_of_these_bands_eV": 5.95}, "structure": {"cell": {"a": 5.099, "b": 7.532, "c": 11.158, "alpha": 85.82, "beta": 81.85, "gamma": 72.85}, "sites": [["Sn", "1a", 0, 0, 0], ["H", "2i", 0.0643, 0.287, 0.8661], ["H", "2i", 0.0689, 0.3851, 0.6545], ["H", "2i", 0.1474, 0.7504, 0.4943], ["H", "2i", 0.1542, 0.8665, 0.2731], ["H", "2i", 0.1652, 0.9663, 0.6951], ["H", "2i", 0.1333, 0.3265, 0.4344], ["H", "2i", 0.1768, 0.088, 0.4644], ["H", "2i", 0.1887, 0.4576, 0.0462], ["H", "2i", 0.2399, 0.619, 0.7741], ["H", "2i", 0.3722, 0.1031, 0.8416], ["H", "2i", 0.3841, 0.2146, 0.6171], ["H", "2i", 0.5101, 0.5071, 0.6608], ["H", "2i", 0.4891, 0.5809, 0.1865], ["C", "2i", 0.0696, 0.1106, 0.7215], ["C", "2i", 0.0764, 0.226, 0.5005], ["C", "2i", 0.1475, 0.1402, 0.8435], ["C", "2i", 0.1588, 0.242, 0.6242], ["C", "2i", 0.4594, 0.5446, 0.7555], ["P", "2i", 0.3473, 0.2892, 0.094], ["O", "2i", 0.1869, 0.1488, 0.1113], ["O", "2i", 0.3778, 0.7588, 0.9855], ["O", "2i", 0.377, 0.3349, 0.2269]], "relaxed_in": "r²SCAN+rVV10", "starting_structure": "a measured one from the Crystallography Open Database"}, "ground_state": {"method": "r²SCAN+rVV10", "program": "dft", "energy_above_hull_meV_per_atom": 101, "magnetic_order": "none"}, "notes_on_the_results": {"notes": ["The bands have a gap of 5.95 eV, against a gap of 5.95 eV without spin–orbit coupling.", "Within 0.3 eV of their bottom, the conduction bands have minima at the zone-boundary point k = (0.5, 0, 0.5) (one valley) and at the zone-boundary point k = (0, 0.5, 0.5) (one valley, 0.03 eV higher). Here k is in the reciprocal axes of the conventional cell. Valleys with a barrier of under 15 meV between them count as one. Where two bands cross, the interpolation can make the crossing look like a valley.", "The sums count the calculated bands' states within 1.2 eV of the band edges, with BoltzTraP2's limit on the Fermi function's argument (fd._FD_XMAX) set to 60. For the second set, our script finds the mean squared velocity at each energy in bins of 0.005 meV, on up to eight randomly shifted k-meshes.", "BoltzTraP2 interpolated the bands from 1,035 k-points that symmetry leaves distinct, and misses further points near the edges by about 1 meV. The crystal's lattice planes lie up to 11.0 Å apart, so each k-point near a band edge was put on a line of 16 across the zone, at right angles to those planes. As a check, the sums were repeated with lines of half as many, and with a Fourier series that is smoother from one line to the next, each time with other random shifts. That changes the given tables of Seebeck coefficients and conductivities by 1% or less, with a coefficient's size taken as at least 86 μV/K and at most 500."]}, "run_times": {"this_property": ["r²SCAN single point, 2 runs (45 atoms): 6 s (24 k-points) and 43 s (112 k-points) on 16 vCPUs.", "r²SCAN single point with band energies, 2 runs (45 atoms, 24 k-points): 8 s (bands at 23 k-points) and 15 s (bands at 107 k-points) on 16 vCPUs (AMD EPYC).", "r²SCAN+SOC single point with band energies, 2 runs (45 atoms, 24 k-points): 41 s (bands at 58 k-points) and 94 s (bands at 159 k-points) on 16 vCPUs (AMD EPYC).", "r²SCAN+SOC single point with band energies, 4 runs (45 atoms, 24 k-points, bands at 215 k-points): 1.7 to 7.7 min each on 16 vCPUs (Intel Xeon), summing to 15 min.", "BoltzTraP2, band interpolation and Boltzmann transport, 3 runs (45 atoms, 10 bands): from 18 s (519 irreducible k-points) to 42 s (1,035 irreducible k-points) on 4 vCPUs (Intel Xeon), summing to 89 s.", "BoltzTraP2, band interpolation and search for valleys (45 atoms, 10 bands, 181 irreducible k-points): 2 s on 4 vCPUs (Intel Xeon).", "Together these used 5.0 vCPU-hours."]}}